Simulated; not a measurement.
{"material": "amorphous Hf₀.₇Pr₀.₃O₁.₃₅N₀.₃₄ on GaN", "family": "amorphous insulators on GaN and silicon carbide", "design": {"channel": "GaN", "host": "Hf", "guest": "Pr", "share": 0.3, "nitrogen": 0.2}, "what": "one cell of amorphous Hf₀.₇Pr₀.₃O₁.₃₅N₀.₃₄", "formula": "Hf26Pr11N13O49", "method": "Quenched from the melt with the learned potential PET-MAD, which also gave the vibrations, and relaxed with its cell in r²SCAN (our DFT code). The gap with vibrations is from one snapshot, so its difference from the gap at rest is noisy. A gap is at Γ. It passes over one filled level for every 20 anions, and up to as many empty ones that are spread over fewer than ten atoms. The optical permittivity is from r²SCAN in VASP.", "check_against_measurements": {"summary": "Barriers for holes were compared with 18 photoemission values from three groups, mostly of simple oxides on GaN. A change of insulator within one group's values was 0.63 eV off, against 1.03 eV for predicting no change, but among the metal oxides alone it was hardly better than predicting no change. Barriers for electrons failed the same check (1.6 eV off, no better than no change), and oxynitrides, the interface's own dipole and the other properties are unchecked.", "properties": {"barrier for holes": {"bar": "missed, with an error in a change of 0.63 eV, where 0.5 was allowed and predicting no change gives 1.03", "least_change_taken_as_resolved": "0.65 eV"}}, "failed": {"barrier for electrons": "an error in a change of 1.63 eV, against a bar of 0.50 and 1.60 for predicting no change"}}, "known_limit": "Against 12 measured cases on GaN and SiC, ten of this method's conduction edges were within about 0.8 eV, as often high as low. MgO's was about 3 eV too low, and that of an oxide of Al and Ti 1.5 eV too high. So a change in the barrier for electrons between insulators was no better than predicting none. Where our DFT code holds a lanthanide's 4f shell in the core, it uses pslibrary's PAW files with an added f projector. That projector was set by agreement with VASP, so a repeat in VASP isn't wholly independent.", "caveats": ["The learned potential treated Pr as La. DFT has Pr with its 4f shell in the core, so the edges leave out any 4f levels.", "By our own rule, a cell is partly crystallised if its cations' strongest Bragg peak is over half a perfect crystal's. Glassy ones have 0.15 to 0.4 of it, and some lie between.", "The hybrid's gaps of these glasses can miss those of real films by about 2 eV either way. Silica's is 9.9 eV against a measured 8.9 (Afanas'ev and Stesmans, 2000), and MgO's barriers on GaN are 2.3 eV for holes and 0.1 for electrons, against a measured 1.2 and 2.8 (Supardan and colleagues, 2019)."], "quench_ps": 13.8, "partly_crystallised": false, "density_g_cm3": 8.443, "optical_permittivity_zz": 4.822, "gap_ev": {"r2scan": 3.288, "hse06": 4.121, "dielectric_dependent_pbe0": 4.533, "dielectric_dependent_pbe0_with_vibrations": 4.276}, "cations": {"Hf": {"anions_around": 6.0, "median_bond_angstrom": 2.111}, "Pr": {"anions_around": 7.091, "median_bond_angstrom": 2.495}}, "largest_force_left_ev_angstrom": 0.02, "structure_from_learned_potential": {"lattice_angstrom": [[11.253, 0.0, 0.0], [0.0, 11.253, 0.0], [0.0, 0.0, 11.253]], "sites_fractional": [["Hf", 0.035, 0.9751, 0.4071], ["Hf", 0.7681, 0.8478, 0.4569], ["Hf", 0.0761, 0.5191, 0.0539], ["Pr", 0.7811, 0.3549, 0.2449], ["Pr", 0.4166, 0.4015, 0.0578], ["O", 0.2673, 0.3324, 0.6924], ["O", 0.4869, 0.0009, 0.8828], ["Hf", 0.7434, 0.5705, 0.5643], ["O", 0.0034, 0.0496, 0.2505], ["O", 0.882, 0.983, 0.5017], ["O", 0.996, 0.3723, 0.1191], ["N", 0.0385, 0.4098, 0.8878], ["O", 0.4967, 0.4871, 0.8902], ["Hf", 0.5926, 0.6428, 0.2557], ["O", 0.0393, 0.1732, 0.9444], ["O", 0.6698, 0.4922, 0.7143], ["O", 0.28, 0.2941, 0.9336], ["O", 0.9133, 0.5153, 0.6399], ["Pr", 0.2472, 0.7943, 0.1256], ["N", 0.5604, 0.6799, 0.0844], ["Pr", 0.8361, 0.9696, 0.1547], ["O", 0.2158, 0.2272, 0.2196], ["Hf", 0.5648, 0.945, 0.2793], ["O", 0.2775, 0.6071, 0.4638], ["Hf", 0.3293, 0.086, 0.1909], ["N", 0.582, 0.5848, 0.4622], ["Hf", 0.5212, 0.4, 0.7379], ["Hf", 0.8088, 0.8619, 0.7777], ["O", 0.4277, 0.7939, 0.3867], ["O", 0.2434, 0.4923, 0.1098], ["O", 0.7916, 0.4335, 0.4605], ["O", 0.134, 0.6613, 0.945], ["O", 0.3652, 0.7709, 0.9509], ["O", 0.466, 0.4956, 0.2628], ["N", 0.1635, 0.5984, 0.7059], ["Pr", 0.6899, 0.5895, 0.9437], ["Hf", 0.4306, 0.6698, 0.5222], ["O", 0.6985, 0.0621, 0.296], ["O", 0.3994, 0.7449, 0.6823], ["N", 0.0438, 0.6098, 0.2171], ["Hf", 0.5035, 0.4166, 0.423], ["O", 0.6343, 0.968, 0.09], ["O", 0.7275, 0.0252, 0.7193], ["O", 0.8642, 0.1875, 0.1106], ["Hf", 0.8827, 0.1302, 0.6984], ["Hf", 0.0014, 0.5605, 0.7882], ["Hf", 0.0351, 0.2139, 0.2055], ["O", 0.8148, 0.2146, 0.8409], ["Hf", 0.8994, 0.3071, 0.9698], ["O", 0.1509, 0.0889, 0.5023], ["N", 0.2226, 0.1022, 0.7838], ["Hf", 0.1607, 0.9743, 0.6557], ["O", 0.0832, 0.8778, 0.0409], ["O", 0.8266, 0.2168, 0.554], ["O", 0.5232, 0.2962, 0.5738], ["O", 0.7463, 0.5587, 0.225], ["O", 0.8498, 0.6711, 0.4463], ["Hf", 0.2458, 0.4785, 0.599], ["Hf", 0.0881, 0.0069, 0.9083], ["Pr", 0.5382, 0.9096, 0.6966], ["N", 0.6813, 0.8001, 0.2985], ["N", 0.9273, 0.7286, 0.7919], ["O", 0.3543, 0.9817, 0.5943], ["O", 0.6128, 0.9408, 0.4875], ["O", 0.8452, 0.7638, 0.1017], ["Hf", 0.8816, 0.6804, 0.2537], ["Pr", 0.6469, 0.1337, 0.9435], ["Hf", 0.3145, 0.9253, 0.424], ["Pr", 0.6542, 0.148, 0.4769], ["O", 0.0163, 0.2645, 0.673], ["N", 0.9986, 0.9979, 0.7331], ["O", 0.443, 0.1767, 0.0774], ["O", 0.3275, 0.3685, 0.4451], ["N", 0.9837, 0.299, 0.3496], ["N", 0.4206, 0.0625, 0.3524], ["O", 0.4223, 0.5102, 0.628], ["O", 0.2143, 0.9481, 0.2761], ["O", 0.2495, 0.0367, 0.0224], ["Hf", 0.9654, 0.7599, 0.9702], ["Hf", 0.9432, 0.353, 0.521], ["Hf", 0.5333, 0.8408, 0.0018], ["Pr", 0.0542, 0.6784, 0.5174], ["N", 0.6561, 0.8071, 0.8645], ["O", 0.8926, 0.9323, 0.9336], ["O", 0.1831, 0.8625, 0.8001], ["O", 0.9134, 0.5804, 0.9718], ["N", 0.1473, 0.8579, 0.5045], ["O", 0.5059, 0.2393, 0.8299], ["Hf", 0.3567, 0.1309, 0.9091], ["Hf", 0.2679, 0.7164, 0.8125], ["O", 0.7323, 0.7695, 0.6184], ["Hf", 0.1421, 0.2757, 0.8152], ["O", 0.6061, 0.3038, 0.3402], ["Pr", 0.3303, 0.1887, 0.554], ["Pr", 0.1874, 0.4396, 0.308], ["O", 0.9323, 0.8403, 0.3288], ["O", 0.741, 0.3775, 0.0199], ["O", 0.0963, 0.461, 0.498], ["O", 0.4238, 0.9145, 0.1539]]}, "structure_after_r2scan": {"lattice_angstrom": [[10.956, -0.246, 0.123], [-0.246, 11.55, -0.158], [0.123, -0.158, 11.132]], "sites_fractional": [["Hf", 0.045, 0.9727, 0.3998], ["Hf", 0.7682, 0.8552, 0.4596], ["Hf", 0.0747, 0.5201, 0.0557], ["Pr", 0.7864, 0.3628, 0.242], ["Pr", 0.4216, 0.3939, 0.0606], ["O", 0.2871, 0.3438, 0.7073], ["O", 0.4886, 0.0048, 0.8845], ["Hf", 0.7434, 0.5748, 0.5613], ["O", 0.0105, 0.0578, 0.2516], ["O", 0.8902, 0.9888, 0.5092], ["O", 0.9936, 0.3743, 0.1195], ["N", 0.0362, 0.4094, 0.8832], ["O", 0.4969, 0.4872, 0.8951], ["Hf", 0.5868, 0.6425, 0.2523], ["O", 0.0426, 0.1752, 0.9512], ["O", 0.663, 0.4999, 0.7116], ["O", 0.2807, 0.2895, 0.9404], ["O", 0.9116, 0.5155, 0.6357], ["Pr", 0.2407, 0.7894, 0.1321], ["N", 0.5529, 0.6878, 0.0848], ["Pr", 0.844, 0.964, 0.1547], ["O", 0.2224, 0.2308, 0.2198], ["Hf", 0.5683, 0.9371, 0.275], ["O", 0.2777, 0.5979, 0.4591], ["Hf", 0.3323, 0.088, 0.1933], ["N", 0.5833, 0.5854, 0.4562], ["Hf", 0.5098, 0.4006, 0.7392], ["Hf", 0.8158, 0.8622, 0.7774], ["O", 0.4255, 0.7904, 0.3824], ["O", 0.2443, 0.4934, 0.1041], ["O", 0.7869, 0.4363, 0.457], ["O", 0.1324, 0.6625, 0.9461], ["O", 0.3593, 0.7754, 0.9507], ["O", 0.4543, 0.4873, 0.2642], ["N", 0.1608, 0.5989, 0.7025], ["Pr", 0.6846, 0.605, 0.9308], ["Hf", 0.4318, 0.6688, 0.5195], ["O", 0.7088, 0.0504, 0.299], ["O", 0.3982, 0.7501, 0.6782], ["N", 0.0476, 0.6198, 0.2195], ["Hf", 0.5051, 0.4137, 0.4228], ["O", 0.6386, 0.9671, 0.0909], ["O", 0.731, 0.0162, 0.7229], ["O", 0.8601, 0.1821, 0.1098], ["Hf", 0.8845, 0.1222, 0.6836], ["Hf", 0.9952, 0.5565, 0.7888], ["Hf", 0.0343, 0.2161, 0.1997], ["O", 0.8217, 0.2057, 0.8347], ["Hf", 0.8969, 0.3015, 0.9675], ["O", 0.1512, 0.0824, 0.5067], ["N", 0.2259, 0.1078, 0.7781], ["Hf", 0.1579, 0.9696, 0.6578], ["O", 0.0841, 0.8787, 0.0481], ["O", 0.815, 0.2189, 0.5544], ["O", 0.5224, 0.2994, 0.5714], ["O", 0.7413, 0.5605, 0.2205], ["O", 0.8575, 0.6777, 0.4467], ["Hf", 0.2443, 0.4723, 0.6011], ["Hf", 0.0861, 0.0084, 0.9162], ["Pr", 0.5416, 0.9127, 0.6984], ["N", 0.6805, 0.7968, 0.301], ["N", 0.9157, 0.7196, 0.7952], ["O", 0.3595, 0.9862, 0.5982], ["O", 0.6114, 0.9427, 0.4907], ["O", 0.8425, 0.7605, 0.1009], ["Hf", 0.8795, 0.6846, 0.2547], ["Pr", 0.6489, 0.1412, 0.9578], ["Hf", 0.3228, 0.9244, 0.4282], ["Pr", 0.6408, 0.1498, 0.4652], ["O", 0.0264, 0.2618, 0.6634], ["N", 0.9942, 0.9958, 0.7393], ["O", 0.4525, 0.1792, 0.0801], ["O", 0.3238, 0.3617, 0.4513], ["N", 0.9792, 0.3025, 0.3453], ["N", 0.429, 0.0631, 0.3542], ["O", 0.4238, 0.5168, 0.6248], ["O", 0.2127, 0.9483, 0.2831], ["O", 0.2474, 0.0453, 0.0236], ["Hf", 0.9672, 0.7564, 0.9706], ["Hf", 0.936, 0.3526, 0.5193], ["Hf", 0.5307, 0.8422, 0.0], ["Pr", 0.0631, 0.6666, 0.5113], ["N", 0.6533, 0.8048, 0.8626], ["O", 0.8993, 0.9261, 0.9386], ["O", 0.1786, 0.8662, 0.8044], ["O", 0.9094, 0.5773, 0.9739], ["N", 0.1498, 0.8542, 0.5045], ["O", 0.5088, 0.2436, 0.8311], ["Hf", 0.3608, 0.1328, 0.9061], ["Hf", 0.2627, 0.7239, 0.8101], ["O", 0.7287, 0.7745, 0.6169], ["Hf", 0.1454, 0.2752, 0.8195], ["O", 0.6024, 0.3021, 0.3309], ["Pr", 0.3243, 0.1885, 0.5658], ["Pr", 0.2003, 0.4375, 0.3061], ["O", 0.9264, 0.8497, 0.3222], ["O", 0.7298, 0.3527, 0.0231], ["O", 0.0963, 0.4567, 0.4953], ["O", 0.4183, 0.9171, 0.1537]]}, "run_times": ["r²SCAN and HSE06 on the channel's crystal in our DFT code (4 atoms): 11 s on 16 vCPUs (Intel Xeon).", "melt, quench and vibrations of the glass with PET-MAD, 6 runs (99 atoms): 1,140 to 2,094 s each on 4 vCPUs (AMD EPYC).", "r²SCAN relaxation of the glass in our DFT code, 6 runs (99 atoms): 372 to 2,783 s each on 16 vCPUs (Intel Xeon).", "levels of the glass in our DFT code, once with HSE06 and twice with dielectric-dependent PBE0, 6 runs (99 atoms): 590 to 919 s each on 16 vCPUs (Intel Xeon).", "melt and quench of the insulator on the channel with PET-MAD, 10 runs (283 atoms): 913 to 1,667 s each on 16 vCPUs (AMD EPYC, Intel Xeon).", "r²SCAN relaxation of the stack in our DFT code, 10 runs (373 atoms): 559 to 2,962 s each on 16 vCPUs (Intel Xeon)."]}